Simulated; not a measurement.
{"material": "amorphous Hf₀.₈Sc₀.₂O₁.₉ on monolayer WSe₂", "family": "amorphous insulators on monolayer channels", "design": {"channel": "WSe2", "host": "Hf", "guest": "Sc", "share": 0.2, "nitrogen": 0}, "what": "one periodic stack of amorphous Hf₀.₈Sc₀.₂O₁.₉ and monolayer WSe₂, with two interfaces", "formula": "Hf32Sc8W12H8O80Se24", "method": "A stack is periodic, with one perfect trigonal prismatic sheet of 12 formula units between the two faces of a film of the insulator. The film was melted and quenched alone by the learned potential PET-MAD, with every mass set to 25 u, and four hydrogens on each face, which extra anions balance (two H₂O in an oxide). Restraints kept it within 21 Å, the anions apart, and each hydrogen on an anion near its face. That potential, with D3's dispersion, laid the sheet on the film and set the stack's height. Then r²SCAN+rVV10 relaxed its atoms for up to about eight steps at Γ, and r²SCAN at one other k-point lined up the sheet and the film's middle by the potentials at their atoms. The insulator's edges are medians over 6 cells of the glass alone, which PET-MAD quenched and r²SCAN relaxed. They are from PBE0 with 1/ε∞ of exact exchange, in one snapshot of PET-MAD's zero-point and 300 K vibrations. The sheet is cut from the 2H crystal, as r²SCAN+rVV10 relaxes that. Its edges are the free sheet's in HSE06, each moved as spin–orbit coupling moves r²SCAN's. The code is our DFT code, but for the crystal, the spin–orbit shifts and the glass's ε∞, which are VASP's.", "check_against_measurements": {"summary": "This method failed its check, against 20 barriers for holes by photoemission on MoS₂ and WS₂ of one or more layers. A change of insulator was 1.31 eV off (root mean square), where 0.5 was allowed and predicting no change gives 1.28. The values were 1.0 eV off, and the worst, one each of TiO₂ and ZnO, 2.5 eV. Three changes of channel on silica were 0.95 eV off, against 0.57. Six conduction edges by internal photoemission were from 0.4 eV too low to 1.4 eV too high. These figures are from before hydrogen was tethered to the anions in the melt. The channel's gap, which the barrier for electrons subtracts, is unchecked, as are the density, the permittivity and the bonds.", "properties": {}}, "caveats": ["The barriers rest on the dipoles of the film's faces, which the potential and the assumed amount of hydrogen set, and the standard errors leave that out. The potential feels no long-range field, and nothing keeps a film unpolarised. So a stack's barriers are for the film's middle, between faces whose own can differ by 2 eV. An insulator that is grown on a sheet may meet it quite differently, and its screening of the sheet's gap isn't included.", "A stack has a gap if r²SCAN gives it over 0.3 eV at its one k-point. The others are averaged in, and the mean is unsound if they are the majority.", "By our own rule, a cell is partly crystallised if its cations' strongest Bragg peak is over half a perfect crystal's. Glassy ones have 0.15 to 0.4 of it, and some lie between.", "The hybrid's gaps of these glasses can miss those of real films by about 2 eV either way. Silica's is 9.9 eV against a measured 8.9 (Afanas'ev and Stesmans, 2000).", "The quick quench leaves defects in some films, such as molecules of water, or silicon with under four anions."], "this_stack": {"electron_barrier_ev": 1.582, "hole_barrier_ev": 2.887, "r2scan_gap_at_one_k_point_ev": 2.29}, "mean_of_all_stacks": {"electron_barrier_ev": 1.656, "hole_barrier_ev": 2.814, "percent_with_a_gap": 100.0}, "partly_crystallised": false, "strongest_bragg_peak_of_the_cations": 0.287, "closest_pair_across_without_hydrogen": {"atoms": "Se–O", "angstrom": 3.07}, "hydrogens_on_no_anion": 0, "quench_ps": 14.1, "structure_from_learned_potential": {"lattice_angstrom": [[11.424, 0.0, 0.0], [-5.712, 9.894, 0.0], [0.0, 0.0, 24.918]], "sites_fractional": [["W", 0.1696, 0.6595, 0.0706], ["Se", 0.8369, 0.3279, 0.005], ["Se", 0.8363, 0.3275, 0.1378], ["W", 0.3357, 0.9933, 0.0706], ["Se", 0.0027, 0.6601, 0.0041], ["Se", 0.0036, 0.6609, 0.1375], ["W", 0.1704, 0.1605, 0.0716], ["Se", 0.8358, 0.8272, 0.0043], ["Se", 0.8361, 0.8263, 0.1381], ["W", 0.336, 0.4939, 0.0711], ["Se", 0.0034, 0.1591, 0.0062], ["Se", 0.0029, 0.1605, 0.1384], ["W", 0.5029, 0.8268, 0.0707], ["Se", 0.169, 0.4925, 0.004], ["Se", 0.1697, 0.4942, 0.1381], ["W", 0.5028, 0.3281, 0.0711], ["Se", 0.1691, 0.9937, 0.0041], ["Se", 0.1686, 0.9929, 0.1371], ["W", 0.6692, 0.6603, 0.0712], ["Se", 0.3358, 0.3269, 0.0044], ["Se", 0.3365, 0.3277, 0.1381], ["W", 0.8356, 0.9927, 0.0718], ["Se", 0.5029, 0.66, 0.0041], ["Se", 0.5026, 0.6607, 0.138], ["W", 0.6699, 0.1607, 0.0711], ["Se", 0.3362, 0.8268, 0.0038], ["Se", 0.336, 0.8263, 0.1368], ["W", 0.8359, 0.4944, 0.0712], ["Se", 0.5032, 0.1609, 0.0043], ["Se", 0.503, 0.1608, 0.1371], ["W", 0.0022, 0.8267, 0.0708], ["Se", 0.6697, 0.4943, 0.0043], ["Se", 0.6693, 0.4941, 0.138], ["W", 0.0036, 0.3277, 0.0715], ["Se", 0.6707, 0.9944, 0.0045], ["Se", 0.6686, 0.9937, 0.1379], ["O", 0.3859, 0.4039, 0.4238], ["Sc", 0.6525, 0.0337, 0.5169], ["Sc", 0.492, 0.8569, 0.7341], ["O", 0.7652, 0.9685, 0.3455], ["O", 0.0101, 0.9016, 0.2772], ["Hf", 0.055, 0.3376, 0.7041], ["Hf", 0.4612, 0.1849, 0.6079], ["Hf", 0.8931, 0.0705, 0.7633], ["O", 0.2464, 0.3905, 0.6688], ["Hf", 0.0024, 0.874, 0.8089], ["O", 0.1454, 0.7853, 0.3398], ["O", 0.3652, 0.0403, 0.548], ["Hf", 0.216, 0.956, 0.3035], ["O", 0.3352, 0.1623, 0.6791], ["O", 0.9562, 0.6561, 0.6405], ["O", 0.0551, 0.0239, 0.6193], ["Sc", 0.4617, 0.7013, 0.4918], ["O", 0.4095, 0.0038, 0.6452], ["O", 0.9124, 0.8909, 0.7327], ["O", 0.4969, 0.6007, 0.6227], ["O", 0.1671, 0.8097, 0.5607], ["O", 0.7334, 0.5811, 0.7068], ["Hf", 0.5851, 0.8397, 0.3753], ["O", 0.8992, 0.7885, 0.5727], ["O", 0.7745, 0.6923, 0.8024], ["Sc", 0.3212, 0.3235, 0.5039], ["O", 0.4168, 0.5228, 0.5237], ["O", 0.2918, 0.9149, 0.4429], ["Hf", 0.2015, 0.9726, 0.4996], ["O", 0.2752, 0.6573, 0.4696], ["O", 0.3146, 0.2434, 0.5786], ["Hf", 0.7999, 0.2048, 0.621], ["O", 0.5559, 0.9191, 0.4453], ["Hf", 0.0841, 0.6688, 0.7087], ["O", 0.9627, 0.2614, 0.9058], ["Hf", 0.3523, 0.5934, 0.669], ["O", 0.0607, 0.1605, 0.7111], ["O", 0.9895, 0.1285, 0.4014], ["O", 0.5697, 0.3975, 0.6225], ["O", 0.7381, 0.5498, 0.3652], ["O", 0.8412, 0.1929, 0.702], ["Hf", 0.8657, 0.1988, 0.3568], ["O", 0.8529, 0.223, 0.5291], ["O", 0.8947, 0.4141, 0.605], ["O", 0.879, 0.3624, 0.3287], ["Hf", 0.9375, 0.3392, 0.8402], ["O", 0.1325, 0.8633, 0.6824], ["O", 0.6937, 0.9172, 0.7503], ["Hf", 0.8059, 0.5347, 0.7827], ["O", 0.1927, 0.9856, 0.7846], ["O", 0.1605, 0.0816, 0.34], ["O", 0.7175, 0.0163, 0.5964], ["O", 0.0056, 0.7785, 0.4845], ["O", 0.7674, 0.516, 0.56], ["Hf", 0.6806, 0.2088, 0.747], ["O", 0.5032, 0.0408, 0.7502], ["O", 0.1343, 0.3509, 0.5029], ["O", 0.9663, 0.1575, 0.2951], ["O", 0.0167, 0.8126, 0.881], ["O", 0.3763, 0.0761, 0.3512], ["O", 0.4612, 0.8073, 0.6548], ["O", 0.3375, 0.3557, 0.3236], ["O", 0.0071, 0.6999, 0.7733], ["Hf", 0.7648, 0.3452, 0.5149], ["Sc", 0.0812, 0.44, 0.5741], ["Hf", 0.246, 0.7487, 0.3963], ["O", 0.135, 0.5453, 0.8334], ["O", 0.9323, 0.2993, 0.4292], ["O", 0.4851, 0.8488, 0.5477], ["O", 0.6694, 0.2567, 0.6677], ["Hf", 0.3046, 0.9912, 0.7244], ["Hf", 0.344, 0.8497, 0.5943], ["O", 0.2878, 0.8003, 0.734], ["Hf", 0.5, 0.0602, 0.4102], ["O", 0.0423, 0.6093, 0.4152], ["O", 0.4867, 0.6682, 0.7336], ["O", 0.7935, 0.9815, 0.487], ["Hf", 0.9571, 0.9882, 0.343], ["O", 0.6681, 0.1446, 0.3654], ["O", 0.9514, 0.0163, 0.8262], ["Hf", 0.5789, 0.5338, 0.5658], ["O", 0.5026, 0.6895, 0.3147], ["Hf", 0.9536, 0.8511, 0.653], ["O", 0.2164, 0.5438, 0.378], ["Hf", 0.6983, 0.7352, 0.7353], ["Hf", 0.9746, 0.6606, 0.5561], ["Hf", 0.1956, 0.1962, 0.6482], ["O", 0.6388, 0.2067, 0.5714], ["Sc", 0.6204, 0.8173, 0.6093], ["Hf", 0.8523, 0.8405, 0.503], ["Hf", 0.9006, 0.6667, 0.4133], ["O", 0.5335, 0.6673, 0.4163], ["O", 0.6484, 0.3466, 0.7749], ["O", 0.2798, 0.1518, 0.4571], ["Sc", 0.3709, 0.5169, 0.3602], ["O", 0.5365, 0.2971, 0.3941], ["O", 0.3094, 0.9678, 0.2373], ["O", 0.428, 0.8675, 0.3595], ["O", 0.7502, 0.7986, 0.6564], ["O", 0.8685, 0.4655, 0.844], ["O", 0.5378, 0.3904, 0.5054], ["O", 0.9974, 0.5075, 0.5146], ["O", 0.7507, 0.6576, 0.4639], ["O", 0.035, 0.3008, 0.7828], ["O", 0.7735, 0.4458, 0.4455], ["O", 0.9201, 0.8445, 0.3943], ["O", 0.166, 0.5423, 0.7135], ["O", 0.6242, 0.1709, 0.4713], ["Hf", 0.0978, 0.4807, 0.4472], ["Sc", 0.7328, 0.3658, 0.3676], ["Hf", 0.9693, 0.1579, 0.4795], ["O", 0.8943, 0.4721, 0.7191], ["O", 0.7849, 0.1733, 0.8055], ["Hf", 0.7648, 0.4651, 0.6518], ["O", 0.0136, 0.2785, 0.6214], ["O", 0.0396, 0.0274, 0.5027], ["O", 0.2301, 0.622, 0.6082], ["O", 0.6578, 0.7404, 0.5404], ["Hf", 0.333, 0.226, 0.3777], ["Hf", 0.5946, 0.4831, 0.4328], ["H", 0.4866, 0.7077, 0.2786], ["H", 0.3776, 0.0334, 0.2139], ["H", 0.9538, 0.8233, 0.2557], ["H", 0.0539, 0.2272, 0.283], ["H", 0.9523, 0.739, 0.9026], ["H", 0.9698, 0.1818, 0.8995], ["H", 0.1799, 0.5546, 0.7992], ["H", 0.111, 0.6157, 0.8344]]}, "structure_after_r2scan": {"lattice_angstrom": [[11.424, 0.0, 0.0], [-5.712, 9.894, 0.0], [0.0, 0.0, 24.918]], "sites_fractional": [["W", 0.1489, 0.6199, 0.0785], ["Se", 0.8154, 0.2873, 0.012], ["Se", 0.8158, 0.2872, 0.1461], ["W", 0.3146, 0.9527, 0.0783], ["Se", 0.9817, 0.6198, 0.0116], ["Se", 0.9826, 0.621, 0.1456], ["W", 0.149, 0.1204, 0.0784], ["Se", 0.815, 0.7869, 0.0115], ["Se", 0.8159, 0.7869, 0.1459], ["W", 0.3151, 0.4534, 0.0789], ["Se", 0.9818, 0.1199, 0.012], ["Se", 0.9826, 0.1203, 0.1458], ["W", 0.4824, 0.7871, 0.0784], ["Se", 0.1487, 0.4532, 0.0117], ["Se", 0.1487, 0.4537, 0.146], ["W", 0.482, 0.2878, 0.0788], ["Se", 0.1487, 0.9538, 0.0111], ["Se", 0.1478, 0.9537, 0.1449], ["W", 0.6491, 0.6202, 0.0789], ["Se", 0.3156, 0.2874, 0.0116], ["Se", 0.3149, 0.2866, 0.1459], ["W", 0.8154, 0.9533, 0.0789], ["Se", 0.4822, 0.6198, 0.0118], ["Se", 0.482, 0.6206, 0.1457], ["W", 0.6496, 0.1205, 0.0789], ["Se", 0.3153, 0.7865, 0.0112], ["Se", 0.3155, 0.7858, 0.1451], ["W", 0.815, 0.4534, 0.079], ["Se", 0.4825, 0.1207, 0.0119], ["Se", 0.4824, 0.1204, 0.1451], ["W", 0.982, 0.7873, 0.0783], ["Se", 0.6489, 0.4538, 0.0117], ["Se", 0.6487, 0.4537, 0.1461], ["W", 0.9821, 0.2872, 0.0788], ["Se", 0.6495, 0.9542, 0.0116], ["Se", 0.6486, 0.9533, 0.1459], ["O", 0.3849, 0.4189, 0.4206], ["Sc", 0.6489, 0.0392, 0.5149], ["Sc", 0.5108, 0.8756, 0.7333], ["O", 0.7593, 0.9828, 0.3485], ["O", 0.9881, 0.8959, 0.2858], ["Hf", 0.0517, 0.355, 0.698], ["Hf", 0.4748, 0.2062, 0.6061], ["Hf", 0.9095, 0.0866, 0.7581], ["O", 0.2346, 0.4146, 0.6515], ["Hf", 0.0193, 0.8887, 0.8017], ["O", 0.111, 0.7978, 0.3583], ["O", 0.3685, 0.0598, 0.5494], ["Hf", 0.1955, 0.9547, 0.3102], ["O", 0.3381, 0.177, 0.6729], ["O", 0.9718, 0.6682, 0.6337], ["O", 0.0744, 0.0308, 0.6144], ["Sc", 0.4653, 0.7136, 0.4905], ["O", 0.4372, 0.0297, 0.6435], ["O", 0.9309, 0.9062, 0.7255], ["O", 0.4991, 0.6112, 0.6214], ["O", 0.1789, 0.8221, 0.5552], ["O", 0.759, 0.5996, 0.7004], ["Hf", 0.5791, 0.8438, 0.3729], ["O", 0.9031, 0.7927, 0.5672], ["O", 0.7933, 0.7081, 0.7963], ["Sc", 0.3245, 0.3384, 0.4996], ["O", 0.4122, 0.5357, 0.5242], ["O", 0.3011, 0.9291, 0.4457], ["Hf", 0.2063, 0.9874, 0.5001], ["O", 0.2765, 0.6672, 0.4696], ["O", 0.3331, 0.2745, 0.5753], ["Hf", 0.8055, 0.2106, 0.6155], ["O", 0.5542, 0.9239, 0.4429], ["Hf", 0.108, 0.6821, 0.7002], ["O", 0.9738, 0.2848, 0.9063], ["Hf", 0.3614, 0.6137, 0.6704], ["O", 0.0749, 0.1849, 0.7052], ["O", 0.9915, 0.1525, 0.4029], ["O", 0.5891, 0.4185, 0.6189], ["O", 0.7533, 0.5781, 0.3594], ["O", 0.8459, 0.1992, 0.6972], ["Hf", 0.8596, 0.2137, 0.3591], ["O", 0.8514, 0.2263, 0.5283], ["O", 0.9343, 0.4232, 0.617], ["O", 0.8867, 0.3805, 0.33], ["Hf", 0.9525, 0.3518, 0.8372], ["O", 0.1596, 0.8763, 0.6713], ["O", 0.7114, 0.9304, 0.7463], ["Hf", 0.8301, 0.553, 0.777], ["O", 0.2084, 0.0038, 0.7772], ["O", 0.1531, 0.0938, 0.3396], ["O", 0.716, 0.021, 0.5923], ["O", 0.0193, 0.7962, 0.48], ["O", 0.7896, 0.5089, 0.556], ["Hf", 0.6943, 0.2245, 0.7435], ["O", 0.5167, 0.0579, 0.7477], ["O", 0.1391, 0.3562, 0.5008], ["O", 0.9582, 0.1684, 0.2979], ["O", 0.0334, 0.8198, 0.8721], ["O", 0.3649, 0.0805, 0.3525], ["O", 0.4779, 0.8243, 0.654], ["O", 0.3236, 0.3627, 0.3207], ["O", 0.0248, 0.7209, 0.7617], ["Hf", 0.7731, 0.3506, 0.5042], ["Sc", 0.0997, 0.4429, 0.5772], ["Hf", 0.2409, 0.7558, 0.403], ["O", 0.1552, 0.5479, 0.8301], ["O", 0.9169, 0.3095, 0.4345], ["O", 0.4819, 0.8565, 0.5467], ["O", 0.6815, 0.2719, 0.6636], ["Hf", 0.3206, 0.009, 0.7179], ["Hf", 0.3491, 0.8672, 0.5965], ["O", 0.3063, 0.8161, 0.7288], ["Hf", 0.4957, 0.0645, 0.4072], ["O", 0.0397, 0.6102, 0.4211], ["O", 0.5033, 0.6836, 0.7317], ["O", 0.7916, 0.9882, 0.4853], ["Hf", 0.9501, 0.0034, 0.3474], ["O", 0.6625, 0.1628, 0.3614], ["O", 0.9671, 0.0295, 0.8199], ["Hf", 0.5763, 0.5433, 0.5636], ["O", 0.5006, 0.6984, 0.3115], ["Hf", 0.9667, 0.8567, 0.6469], ["O", 0.2145, 0.5532, 0.3787], ["Hf", 0.7149, 0.7487, 0.73], ["Hf", 0.9867, 0.6729, 0.5486], ["Hf", 0.1964, 0.2129, 0.6401], ["O", 0.6518, 0.2257, 0.5667], ["Sc", 0.6274, 0.8257, 0.6067], ["Hf", 0.856, 0.8495, 0.4966], ["Hf", 0.9166, 0.6888, 0.4067], ["O", 0.5412, 0.677, 0.4142], ["O", 0.6676, 0.367, 0.769], ["O", 0.2832, 0.1647, 0.4548], ["Sc", 0.3654, 0.5256, 0.3564], ["O", 0.5364, 0.3238, 0.384], ["O", 0.2818, 0.9314, 0.248], ["O", 0.4152, 0.8677, 0.36], ["O", 0.7628, 0.8101, 0.651], ["O", 0.8899, 0.4822, 0.8381], ["O", 0.5428, 0.4131, 0.5], ["O", 0.0104, 0.509, 0.5181], ["O", 0.7639, 0.6628, 0.4622], ["O", 0.0406, 0.3121, 0.7758], ["O", 0.7681, 0.4499, 0.437], ["O", 0.9107, 0.8683, 0.4043], ["O", 0.1834, 0.5527, 0.7192], ["O", 0.618, 0.1742, 0.4677], ["Hf", 0.098, 0.482, 0.4477], ["Sc", 0.7294, 0.3857, 0.358], ["Hf", 0.9681, 0.1642, 0.482], ["O", 0.917, 0.4836, 0.7157], ["O", 0.7963, 0.1879, 0.8023], ["Hf", 0.7859, 0.4783, 0.6465], ["O", 0.0146, 0.2585, 0.6113], ["O", 0.0419, 0.039, 0.5024], ["O", 0.233, 0.655, 0.6188], ["O", 0.6588, 0.7457, 0.5361], ["Hf", 0.3311, 0.24, 0.3756], ["Hf", 0.6013, 0.5036, 0.4279], ["H", 0.4855, 0.7134, 0.2747], ["H", 0.3557, 0.9836, 0.2239], ["H", 0.9269, 0.8168, 0.2656], ["H", 0.0461, 0.2366, 0.2853], ["H", 0.9728, 0.7515, 0.8964], ["H", 0.9796, 0.2037, 0.9089], ["H", 0.1859, 0.5532, 0.7927], ["H", 0.1411, 0.6242, 0.835]]}, "definitions": "The barrier for holes is the channel's valence edge less the insulator's, and that for electrons is the insulator's conduction edge less the channel's. By our own rule, the glass's valence edge passes over one filled level for every 20 anions, which in oxides usually puts it 0.2 to 0.7 eV under the highest, and with nitrogen can put it further. Its conduction edge passes over up to as many empty levels that are spread over fewer than ten atoms.", "run_times": ["r²SCAN and HSE06 on the channel in our DFT code, 2 runs (3 to 12 atoms): 24 to 45 s each on 16 vCPUs (AMD EPYC, Intel Xeon).", "melt, quench and vibrations of the glass with PET-MAD, 6 runs (87 atoms): 2,039 to 2,196 s each on 4 vCPUs (AMD EPYC).", "r²SCAN relaxation of the glass in our DFT code, 6 runs (87 atoms): 123 to 295 s each on 16 vCPUs (AMD EPYC, Intel Xeon).", "levels of the glass in our DFT code, once with HSE06 and twice with dielectric-dependent PBE0, 6 runs (87 atoms): 292 to 955 s each on 16 vCPUs (AMD EPYC, Intel Xeon).", "melt and quench of the film with PET-MAD, 16 runs (128 atoms): 948 to 3,147 s each on 4 vCPUs (AMD EPYC, Intel Xeon).", "relaxation of the sheet on the film with PET-MAD and D3, 16 runs (164 atoms): 314 to 752 s each on 4 vCPUs (AMD EPYC, Intel Xeon).", "r²SCAN+rVV10 relaxation of the stack in our DFT code, 16 runs (164 atoms): 110 to 326 s each on 16 vCPUs (AMD EPYC, Intel Xeon)."]}